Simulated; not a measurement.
{"formula": "Mg4TiN4", "space_group": "P-1", "property": "point defect", "of": {"defect": "Ti on Mg's site", "site": ["Mg", "2i", 0.2548, 0.7401, 0.5028]}, "method": {"name": "DD-RSH-CAM supercell at one k-point, with the atoms held where r²SCAN left them after a search in PBEsol, and corrected for its size", "program": "Our DFT code for the hybrid's energies, with VASP 6.6.1 for the search and the defect's orbitals, our DFT code for the band gap and the permittivities, and pydefect 0.10.1 for the correction", "known_error": "This sort of defect wasn't checked systematically, but donors' levels deeper than 0.1 eV were 0.4 eV from measured ones on average, and anion vacancies' 0.2 eV. Those checks against measurement, and any on this hybrid's levels in the notes, took its energies from VASP, and weren't repeated with our DFT code's, which are used here."}, "notes": ["Each charge's spin was chosen at a k-point that splits degenerate levels, and in PBEsol unless another came close there, so a higher one may be the true one. Only the nearest neighbours are listed, so longer bonds may be left out.", "The remaining notes are on the crystal's structure and ground state.", "The gap in r²SCAN is typically 20 to 30% too narrow, by our tests."], "caution": "Some of these results are doubtful; see the notes after them.", "values": {"host_band_gap_eV": 3.25, "stable_charges": [2, 1, 0], "further_charges_may_be_stable": true, "transition_levels": [{"charges": "+2/+1", "above_valence_band_eV": 2.23, "below_conduction_band_eV": 1.02}, {"charges": "+1/0", "above_valence_band_eV": null, "below_conduction_band_eV": null}]}, "structure": {"cell": {"a": 5.424, "b": 5.443, "c": 8.218, "alpha": 70.68, "beta": 83.59, "gamma": 68.87}, "sites": [["Mg", "2i", 0.2267, 0.3235, 0.2957], ["Mg", "2i", 0.2366, 0.5549, 0.9259], ["Mg", "2i", 0.242, 0.9793, 0.0867], ["Mg", "2i", 0.2548, 0.7401, 0.5028], ["Ti", "2i", 0.2222, 0.1072, 0.7301], ["N", "2i", 0.0063, 0.9148, 0.696], ["N", "2i", 0.01, 0.309, 0.8792], ["N", "2i", 0.3404, 0.3196, 0.5267], ["N", "2i", 0.4929, 0.8088, 0.8915]], "relaxed_in": "r²SCAN", "starting_structure": "a calculated one from the Materials Project"}, "ground_state": {"method": "r²SCAN", "program": "our DFT code", "energy_above_hull_meV_per_atom": 34, "magnetic_order": "none"}, "notes_on_the_results": {"notes": ["Charges from +2 to 0 were calculated, in a supercell of 72 atoms whose images lie 10.2 Å apart. There, at one mean-value k-point, away from Γ, VASP relaxed twelve defect structures with PBEsol, and then, with r²SCAN, the best at each charge that the defect held. A relaxation stops, often at its first step in the second functional, once it is predicted to gain under 4 meV more in the first or 8 meV in the second, and that gain is counted. One that runs out of steps may have up to 50 meV left. The size correction (after Kumagai and Oba) uses a static permittivity of 11.7 to 13.0 by axis. Of three sites it is on the one that is lowest at a charge of +2, by 0.04 and 0.24 eV in PBEsol. Its other charges were started only there, and on another site its levels may differ. Of the four sites that Mg has, only three were calculated.", "VASP then ran DD-RSH-CAM on four of the defect's structures and on the perfect cell, with the atoms held. Those are the states that were stable in r²SCAN or might become so, with any other spin that lay lowest in PBEsol but that neither of the two could hold, and the hybrid hasn't tested any other charge. The valence-band top is the perfect cell's highest level, moved by r²SCAN's step from its k-point to the true top, and the gap of 3.3 eV is DD-RSH-CAM's by our DFT code. DD-RSH-CAM's share of exact exchange falls from 100% at short range to 19% at long range, which is the inverse of the crystal's electronic permittivity, and is half way between at 0.4 Å. Where a band edge is made of d levels whose shell isn't full, DD-RSH-CAM's gap can be far too wide: by 1 to 3 eV in the monoxides from MnO to NiO (Liu et al., 2020, J. Phys.: Condens. Matter 32, 015502). In our tests it is 0.7 eV too wide in TiO₂, whose shell is empty, and in LiCoO₂, whose cobalt has no moment, it is 6.5 eV where HSE06 gives 4.2. Our DFT code then ran each of VASP's DD-RSH-CAM supercells again, with its own PAW files, starting from VASP's spins, and sought no other spin. The hybrid's energies and forces, the potentials for its size corrections and the perfect cell's levels are all our DFT code's. VASP's runs give only the shapes and heights of the defect's orbitals, which decide whether a state counts, and the atoms' shares of the spin.", "A carrier that is widely spread in r²SCAN isn't shown to be localised in the hybrid. In so small a cell its exchange with itself and the size correction then make its level too deep, so that isn't settled.", "As the Fermi level rises through the gap, the defect's charge goes from +2 to +1, then 0. (+2/+1) lies 2.23 eV above the valence-band top and 1.02 eV below the conduction-band bottom. (+1/0) isn't settled, and came out 3.13 eV above the valence-band top and 0.13 eV below the conduction-band bottom. No negative state was found to be stable in the gap.", "Counting from the valence-band top, the study from r²SCAN's energies, in HSE06's gap of 2.8 eV, has (+2/+1) at 1.62 eV; (+1/0) not settled. That puts (+2/+1) 1.16 eV below HSE06's conduction-band bottom. That study's energy at a charge of +1 isn't plain r²SCAN's, whose self-interaction tends to spread a carrier. The trapped electron's energy is taken from its orbital, as calculated in the same structure without that carrier. Not all of that study's levels are settled. That study's figures are by VASP.", "At a charge of +2, it has 4 N at 1.92 to 2.03 Å, where Mg had 4 N at 2.10 to 2.20 Å. At a charge of +1, with one unpaired electron and 79% of the atoms' spin on one Ti, it has 4 N at 1.91 to 2.22 Å, where Mg had 4 N at 2.10 to 2.20 Å. At a charge of 0, it has 4 N at 1.89 to 2.34 Å, where Mg had 4 N at 2.10 to 2.20 Å.", "At a charge of 0, DD-RSH-CAM leaves a force of 0.8 eV/Å, net of any in the perfect cell, on an atom, so that state might gain up to some tenths of an eV by relaxing. With self-interaction taken out, the study in r²SCAN traps an electron 1.16 eV from the conduction-band bottom, at a charge of +1. Methods can differ by half an eV or more on such a carrier, even on one structure.", "Where Ti has a partly filled d or f shell, its levels are less sure, since its structures and spins come from semilocal functionals, and a hybrid too can misplace such a shell. No run was made at a negative charge, since the search stops where PBEsol shows no level of the defect's own for more electrons, so such a state isn't ruled out."]}, "run_times": {"this_property": ["Our DFT code, r²SCAN DFPT permittivity and Born charges with their ground state (18 atoms, 75 k-points, further k-points of its own for the field's response): 27 s on 16 vCPUs (AMD EPYC).", "Our DFT code, RPA@r²SCAN dielectric matrix at one q-point with its ground state (18 atoms, 4 k-points, 891 empty bands, 150 eV screening cutoff): 24 s on 16 vCPUs (Intel Xeon).", "Our DFT code, DD-RSH-CAM single point (18 atoms, 60 k-points): 95 s on 16 vCPUs (Intel Xeon).", "Our DFT code, DD-RSH-CAM's screened stand-in single point with band energies (18 atoms, 60 k-points, bands at 1 k-point): 3.0 min on 16 vCPUs (Intel Xeon).", "Our DFT code, r²SCAN single point (18 atoms, 60 k-points): 14 s on 4 vCPUs (Intel Xeon 6975P-C).", "Our DFT code, HSE06 single point with band energies (18 atoms, 60 k-points, bands at 1 k-point): 93 s on 16 vCPUs (Intel Xeon).", "Our DFT code, r²SCAN single point with band energies (18 atoms, 120 k-points, bands at 4 k-points): 26 s on 4 vCPUs (Intel Xeon Platinum 8488C).", "Our DFT code, r²SCAN DFPT Γ-point phonons, permittivity and Born charges with their ground state (18 atoms, 75 k-points, further k-points of its own for the field's response): 61 s on 16 vCPUs (AMD EPYC).", "pydefect, finite-size charge corrections, 21 runs: 2 to 5 s each on 4 vCPUs, summing to 66 s.", "Our DFT code, DD-RSH-CAM single point of a supercell, 5 runs (72 atoms, 1 k-point): from 90 s to 15 min (spin-polarised) on 4 vCPUs (Intel Xeon), summing to 33 min.", "Its runs, timed or not, include those on the perfect crystal, and the semilocal search for the defect's structures."]}}